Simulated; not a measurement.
{"material": "Ag(001) on BiOCl(001) (matlockite structure)", "family": "metal films on oxides and halides", "design": {"metal": "Ag(001)", "substrate": "BiOCl(001)"}, "interface": "Ag(001) on BiOCl(001) (matlockite structure)", "metal_structure": "fcc", "model": "A clean film on a clean face, at 0 K. It is strained to a common cell with at least six of its atoms to a layer, and never to a smaller one or a multiple of that, even where the two lattices match, so it usually meets the face at many different sites. The work of adhesion is the work to part them, or twice the metal's surface energy if that is less. The contact angle follows from it by the Young–Dupré equation.", "method": "r²SCAN+rVV10 with PAW at 450 eV, in the DFT code. The learned potential PET-MAD searched for the face's reconstruction and the film's placing, and DFT relaxed the lowest that it found, with the ceramic's lower half held and the film's outer layers rigid. There is no dipole correction. Each material's crystal and surface energy, and an insulator's band edges, were calculated once beforehand, and aren't among this design's timed runs.", "check_against_measurements": {"summary": "The work of adhesion was compared with published wetting, mostly read at second hand (Harding 1970, Ogino 1973, Li 1992, Gladkikh 2015, and others). Nearly all is of liquid drops, whose works were divided by 0.78, the median ratio of the liquids' measured tensions to the calculated surface energies. On 46 pairs, changes were 0.73 J/m² off, against 0.84 for predicting none, but changes of substrate alone were no better than predicting none, and Fe, Co and Ni on silica came out about 1 J/m² too low. So the least change is supported only for a change of metal. A single contact angle, fitted to all pairs, does better, at 0.60. Pairs that reacted in the laboratory were left out, though some are allowed here, such as Ti on MgO. The angle was not scored, and the height and the barrier are unchecked. Three pairs that were found later, on Y₂O₃ and BaTiO₃, were missed by 0.4 to 0.6 J/m², and leave those figures nearly as they are. Only 16 of the listed crystals were compared, so the rest are unchecked, as are films of Sb, Bi and compounds.", "properties": {"work of adhesion": {"bar": "missed, with an error in a change of 0.73 J/m² where at most 0.45 was allowed, and 73% of signs right where 80% were needed", "least_change_taken_as_resolved": "0.8 J/m²"}}, "failed": {"a work of adhesion's change between two substrates": "an error in a change of 0.68 J/m², against a bar of 0.45 and 0.60 for predicting no change"}}, "warnings": ["A barrier below about 1 eV may be no barrier at all, since r²SCAN's Fermi level stops near its own conduction edge, which lies up to 0.8 eV below HSE06's.", "There is no spin–orbit coupling, which weakens the bonds of metallic bismuth, and lowers the conduction edge of a compound of lead or bismuth."], "caution": "Some of these results are doubtful; see the notes after them.", "work_of_adhesion_J_per_m2": 0.46, "work_to_part_J_per_m2": 0.46, "work_to_part_before_sides_relax_J_per_m2": 0.47, "work_to_part_by_PET_MAD_J_per_m2": 0.31, "given_back_as_sides_relax_J_per_m2": {"film": 0.0, "ceramic": 0.01}, "contact_angle_degrees": 130, "metal_surface_energy_J_per_m2": 1.29, "ceramic_surface_energy_mean_of_both_faces_J_per_m2": 0.21, "first_layer_above_highest_ceramic_atom_angstrom": 2.74, "first_layer_to_nearest_ceramic_atom": {"Ag–Cl": {"least_angstrom": 2.76, "mean_angstrom": 3.12, "film_atoms": 9, "film_atoms_near_the_least": 5, "near_means_within_angstrom": 0.35}, "Ag–Bi": {"least_angstrom": 4.25, "mean_angstrom": 4.48, "film_atoms": 9, "film_atoms_near_the_least": 7, "near_means_within_angstrom": 0.35}, "Ag–O": {"least_angstrom": 5.42, "mean_angstrom": 5.53, "film_atoms": 9, "film_atoms_near_the_least": 9, "near_means_within_angstrom": 0.35}}, "in_the_top_angstrom_of_a_cell_of_the_bare_face": "1 Cl", "area_angstrom2": 75.5, "film_principal_strains": [0.0053, 0.0053], "angle_as_laid_between_film_shortest_in_plane_bond_and_face_shortest_repeat_degrees": 26.6, "k_mesh": [3, 3, 1], "electron_barrier_with_HSE06_edges_eV": -0.12, "ceramic_HSE06_gap_on_its_mesh_eV": 3.64, "barrier_range_over_the_middle_atoms_eV": 0.23, "barrier_definition": "The bulk's HSE06 conduction edge, lined up on the electrostatic potential at the slab's middle atoms, less the slab's r²SCAN+rVV10 Fermi level. The range is the span of those atoms' line-ups. That span is between single sites of a thin, relaxed slab, and isn't the mean's error. In 173 test designs the innermost atoms alone moved the mean by at most about 0.25 eV.", "bulk_HSE06_and_r2SCAN_edges_seconds_on_16_CPUs": 21, "crystals": ["BiOCl is indexed in P4/nmm, with a = 3.887 Å, c = 7.375 Å, as DFT relaxed it. It started from the Crystallography Open Database's entry 4509949, which PET-MAD relaxed first."], "structure_relaxed_by_PET_MAD": {"cell_angstrom": [[3.887, 7.774, 0.0], [-7.774, 3.887, 0.0], [0.0, 0.0, 32.61]], "elements": ["Cl", "Cl", "Cl", "Cl", "Cl", "Bi", "Bi", "Bi", "Bi", "Bi", "O", "O", "O", "O", "O", "O", "O", "O", "O", "O", "Bi", "Bi", "Bi", "Bi", "Bi", "Cl", "Cl", "Cl", "Cl", "Cl", "Cl", "Cl", "Cl", "Cl", "Cl", "Bi", "Bi", "Bi", "Bi", "Bi", "O", "O", "O", "O", "O", "O", "O", "O", "O", "O", "Bi", "Bi", "Bi", "Bi", "Bi", "Cl", "Cl", "Cl", "Cl", "Cl", "Ag", "Ag", "Ag", "Ag", "Ag", "Ag", "Ag", "Ag", "Ag", "Ag", "Ag", "Ag", "Ag", "Ag", "Ag", "Ag", "Ag", "Ag", "Ag", "Ag", "Ag", "Ag", "Ag", "Ag", "Ag", "Ag", "Ag", "Ag", "Ag", "Ag", "Ag", "Ag", "Ag", "Ag", "Ag", "Ag"], "positions_angstrom": [[-1.946, 3.884, 5.5], [-1.946, 7.771, 5.5], [-5.833, 3.884, 5.5], [1.941, 3.884, 5.5], [1.941, 7.771, 5.5], [-3.888, 5.828, 6.869], [-3.888, 9.715, 6.869], [-0.002, 1.941, 6.869], [-0.002, 5.828, 6.869], [-0.002, 9.715, 6.869], [-3.888, 3.884, 8.122], [-3.888, 7.771, 8.122], [3.885, 7.771, 8.122], [-0.002, 3.884, 8.122], [-0.002, 7.771, 8.122], [-1.945, 5.828, 8.122], [-1.945, 9.715, 8.122], [-5.832, 5.828, 8.122], [1.942, 5.828, 8.122], [-1.945, 1.941, 8.122], [-1.946, 3.884, 9.376], [-1.946, 7.771, 9.376], [-5.833, 3.884, 9.376], [1.941, 3.884, 9.376], [1.941, 7.771, 9.376], [-3.887, 5.83, 10.712], [-3.887, 9.717, 10.712], [-0.0, 1.943, 10.712], [0.0, 5.83, 10.712], [-3.887, 1.943, 10.712], [-1.943, 3.884, 13.013], [-1.944, 7.768, 13.013], [-5.832, 3.884, 13.013], [1.944, 3.884, 13.013], [1.945, 7.77, 13.013], [-3.89, 5.829, 14.258], [-3.891, 9.715, 14.259], [-0.003, 1.939, 14.258], [-0.004, 5.827, 14.259], [-0.003, 9.714, 14.258], [-3.889, 3.883, 15.563], [-3.888, 7.769, 15.566], [3.887, 7.771, 15.564], [0.001, 3.886, 15.566], [0.002, 7.77, 15.565], [-1.944, 5.827, 15.564], [-1.943, 9.712, 15.564], [-5.832, 5.83, 15.566], [1.945, 5.827, 15.568], [-1.944, 1.942, 15.565], [-1.941, 3.884, 16.766], [-1.95, 7.774, 16.766], [-5.829, 3.889, 16.766], [1.941, 3.882, 16.778], [1.94, 7.766, 16.766], [-3.903, 5.813, 18.281], [-3.865, 9.7, 18.288], [-0.0, 1.961, 18.277], [0.017, 5.833, 18.283], [0.002, 9.709, 18.243], [1.234, 12.202, 20.995], [3.804, 10.901, 20.946], [-1.37, 13.492, 20.952], [-0.081, 9.613, 20.97], [2.505, 8.301, 21.003], [-2.673, 10.92, 20.983], [2.504, 14.797, 20.993], [5.106, 13.494, 20.95], [-0.076, 16.086, 20.956], [0.565, 14.152, 22.991], [3.175, 12.837, 22.988], [5.753, 11.55, 22.968], [-0.727, 11.552, 22.992], [1.866, 10.259, 22.996], [4.467, 8.968, 22.988], [-2.018, 8.964, 22.992], [0.569, 7.666, 22.997], [3.154, 6.359, 22.991], [1.221, 12.199, 25.072], [3.812, 10.903, 25.072], [-1.37, 13.494, 25.072], [-0.075, 9.607, 25.072], [2.517, 8.312, 25.072], [-2.666, 10.903, 25.072], [2.517, 14.79, 25.072], [5.108, 13.494, 25.072], [-0.075, 16.086, 25.072], [0.573, 14.142, 27.11], [3.164, 12.846, 27.11], [5.756, 11.551, 27.11], [-0.722, 11.551, 27.11], [1.869, 10.255, 27.11], [4.46, 8.96, 27.11], [-2.018, 8.96, 27.11], [0.573, 7.664, 27.11], [3.164, 6.368, 27.11]]}, "structure_relaxed_by_DFT": {"cell_angstrom": [[3.887, 7.774, 0.0], [-7.774, 3.887, 0.0], [0.0, 0.0, 32.61]], "elements": ["Cl", "Cl", "Cl", "Cl", "Cl", "Bi", "Bi", "Bi", "Bi", "Bi", "O", "O", "O", "O", "O", "O", "O", "O", "O", "O", "Bi", "Bi", "Bi", "Bi", "Bi", "Cl", "Cl", "Cl", "Cl", "Cl", "Cl", "Cl", "Cl", "Cl", "Cl", "Bi", "Bi", "Bi", "Bi", "Bi", "O", "O", "O", "O", "O", "O", "O", "O", "O", "O", "Bi", "Bi", "Bi", "Bi", "Bi", "Cl", "Cl", "Cl", "Cl", "Cl", "Ag", "Ag", "Ag", "Ag", "Ag", "Ag", "Ag", "Ag", "Ag", "Ag", "Ag", "Ag", "Ag", "Ag", "Ag", "Ag", "Ag", "Ag", "Ag", "Ag", "Ag", "Ag", "Ag", "Ag", "Ag", "Ag", "Ag", "Ag", "Ag", "Ag", "Ag", "Ag", "Ag", "Ag", "Ag", "Ag"], "positions_angstrom": [[-1.946, 3.884, 5.5], [-1.946, 7.771, 5.5], [-5.833, 3.884, 5.5], [1.941, 3.884, 5.5], [1.941, 7.771, 5.5], [-3.888, 5.828, 6.869], [-3.888, 9.715, 6.869], [-0.002, 1.941, 6.869], [-0.002, 5.828, 6.869], [-0.002, 9.715, 6.869], [-3.888, 3.884, 8.122], [-3.888, 7.771, 8.122], [3.885, 7.771, 8.122], [-0.002, 3.884, 8.122], [-0.002, 7.771, 8.122], [-1.945, 5.828, 8.122], [-1.945, 9.715, 8.122], [-5.832, 5.828, 8.122], [1.942, 5.828, 8.122], [-1.945, 1.941, 8.122], [-1.946, 3.884, 9.376], [-1.946, 7.771, 9.376], [-5.833, 3.884, 9.376], [1.941, 3.884, 9.376], [1.941, 7.771, 9.376], [-3.887, 5.83, 10.712], [-3.887, 9.717, 10.712], [0.0, 1.943, 10.712], [0.0, 5.83, 10.712], [-3.887, 1.943, 10.712], [-1.942, 3.887, 12.998], [-1.942, 7.771, 12.998], [-5.83, 3.886, 12.998], [1.945, 3.886, 12.999], [1.946, 7.773, 12.998], [-3.887, 5.827, 14.322], [-3.886, 9.716, 14.321], [-0.002, 1.942, 14.322], [0.0, 5.83, 14.322], [0.0, 9.715, 14.324], [-3.888, 3.885, 15.585], [-3.886, 7.77, 15.584], [3.888, 7.772, 15.585], [0.002, 3.888, 15.584], [0.004, 7.771, 15.586], [-1.943, 5.829, 15.585], [-1.944, 9.713, 15.585], [-5.832, 5.83, 15.584], [1.947, 5.829, 15.585], [-1.943, 1.945, 15.586], [-1.938, 3.886, 16.82], [-1.948, 7.775, 16.82], [-5.828, 3.89, 16.82], [1.944, 3.885, 16.821], [1.944, 7.768, 16.82], [-3.91, 5.814, 18.244], [-3.873, 9.696, 18.246], [-0.012, 1.966, 18.242], [0.021, 5.838, 18.244], [-0.003, 9.712, 18.212], [1.234, 12.192, 20.994], [3.808, 10.906, 20.969], [-1.372, 13.491, 20.973], [-0.078, 9.601, 20.972], [2.511, 8.297, 20.996], [-2.661, 10.92, 20.991], [2.496, 14.794, 20.993], [5.11, 13.496, 20.97], [-0.076, 16.084, 20.974], [0.567, 14.145, 22.985], [3.164, 12.84, 22.981], [5.752, 11.552, 22.962], [-0.722, 11.548, 22.975], [1.866, 10.251, 22.976], [4.463, 8.962, 22.982], [-2.02, 8.962, 22.975], [0.567, 7.663, 22.976], [3.157, 6.366, 22.982], [1.218, 12.199, 25.016], [3.81, 10.903, 25.016], [-1.373, 13.494, 25.016], [-0.077, 9.608, 25.016], [2.514, 8.312, 25.016], [-2.669, 10.903, 25.016], [2.514, 14.79, 25.016], [5.105, 13.494, 25.016], [-0.077, 16.086, 25.016], [0.57, 14.142, 27.054], [3.162, 12.847, 27.054], [5.753, 11.551, 27.054], [-0.725, 11.551, 27.054], [1.866, 10.256, 27.054], [4.457, 8.96, 27.054], [-2.021, 8.96, 27.054], [0.57, 7.664, 27.054], [3.162, 6.369, 27.054]]}, "notes_on_the_results": {"known_limit": "The size of a negative barrier is unsure. Such a value says only that this method finds no barrier, with r²SCAN+rVV10's Fermi level above even HSE06's bulk conduction edge. Electrons can then enter the ceramic and bend its bands over 1 to 3 nm, so the value depends on the depth at which it's read, which here is the middle of a thin slab. On TiO₂ and titanates, and less so on NaTaO₃ and WO₃, a negative value may come more from the line-up than from bending, as it depends on which atoms place the edge. Which atoms place the edge correctly wasn't established."}, "run_times": ["search of a film's placings with PET-MAD (96 atoms): 57 s on 16 vCPUs (AMD EPYC).", "r²SCAN+rVV10 relaxation of a slab, 5 runs (36 to 96 atoms): 30 to 343 s each on 16 vCPUs (AMD EPYC, Intel Xeon).", "r²SCAN+rVV10 levels of a slab (96 atoms): 54 s on 16 vCPUs (AMD EPYC)."]}